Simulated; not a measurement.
{"material": "amorphous Ge₂₈Se₆₂S₁₀", "nominal_atomic_percent": {"Ge": 28.0, "S": 10.0, "Se": 62.0}, "how_its_cells_were_made": "A learned potential (a NEP) cooled 6 melts of about 100 atoms (starting temperature 1200 K) at 0.7 K/ps, under 0.3 GPa, and another, PET-MAD, annealed them. VASP, in r²SCAN+rVV10 without spin, then relaxed each glass's atoms and volume at 0 K. The melts were cooled under a load, which was chosen to bring six trial glasses near their measured densities. So fast a quench leaves more disorder than a real glass has, and the composition may really crystallise or unmix.", "cell": "Number 6 of 6. One cell's values scatter about the glass's.", "atoms_in_the_cell": {"Ge": 28, "S": 10, "Se": 62}, "structure": {"method": "A learned potential's quench, last relaxed in r²SCAN+rVV10 by our DFT code.", "cubic_cell_side_angstrom": 14.422, "positions_angstrom": {"Ge": [[14.16, 5.0, 11.9], [4.16, 3.61, 13.77], [6.0, 4.93, 7.42], [13.5, 1.57, 7.09], [9.74, 2.74, 0.85], [0.18, 3.33, 3.85], [5.54, 2.44, 4.87], [4.42, 5.66, 10.54], [9.7, 10.48, 4.33], [11.32, 3.94, 3.16], [10.79, 13.77, 8.81], [14.31, 3.39, 9.39], [2.94, 3.36, 2.62], [7.24, 1.99, 13.23], [4.36, 0.28, 12.07], [3.26, 11.77, 10.25], [6.75, 1.4, 7.34], [6.1, 11.36, 3.92], [5.33, 9.72, 0.96], [7.3, 8.46, 12.65], [11.07, 7.72, 8.53], [12.95, 13.0, 14.14], [13.27, 10.5, 2.1], [4.86, 8.71, 12.26], [7.72, 7.01, 9.61], [12.14, 7.57, 12.26], [11.28, 13.85, 11.8], [1.33, 11.13, 7.59]], "S": [[6.32, 3.79, 14.18], [3.58, 7.77, 10.72], [3.63, 9.06, 14.06], [9.36, 2.72, 13.06], [6.6, 7.09, 7.7], [13.5, 13.71, 12.09], [3.32, 4.13, 11.77], [6.23, 9.11, 4.33], [11.96, 5.38, 12.13], [10.14, 9.31, 2.47]], "Se": [[9.8, 5.94, 9.45], [0.17, 11.93, 9.55], [12.1, 6.85, 6.55], [2.22, 4.18, 4.73], [10.31, 3.67, 5.32], [9.17, 13.36, 7.1], [10.66, 13.79, 14.07], [1.37, 10.75, 11.23], [1.21, 10.16, 2.21], [0.51, 5.65, 9.72], [8.64, 9.11, 6.0], [0.95, 2.41, 1.79], [9.67, 4.94, 1.77], [7.6, 3.41, 8.34], [3.1, 14.16, 10.14], [8.72, 6.73, 13.44], [5.8, 4.82, 5.05], [5.01, 12.83, 5.39], [4.45, 1.66, 6.83], [8.26, 12.24, 3.59], [4.77, 11.74, 1.99], [7.33, 13.83, 8.49], [0.0, 13.5, 1.36], [3.63, 10.79, 8.15], [10.65, 12.02, 10.4], [13.58, 1.37, 4.75], [3.5, 5.1, 1.1], [5.22, 8.06, 2.64], [4.9, 12.66, 13.22], [0.78, 6.01, 13.72], [12.85, 13.74, 7.57], [11.8, 2.03, 1.79], [7.18, 0.1, 0.22], [6.23, 1.44, 11.17], [0.29, 9.13, 6.86], [12.63, 12.47, 3.27], [11.58, 11.43, 5.28], [10.4, 8.39, 13.7], [12.32, 3.36, 8.06], [12.63, 10.62, 14.2], [10.13, 6.0, 5.56], [7.58, 1.26, 5.13], [4.63, 1.72, 2.83], [12.17, 8.54, 2.95], [1.22, 2.02, 8.0], [1.94, 8.21, 5.45], [14.2, 2.66, 11.66], [12.59, 8.62, 10.15], [14.17, 8.15, 13.44], [3.22, 1.39, 13.86], [3.83, 4.85, 8.41], [5.37, 11.24, 11.36], [1.06, 8.06, 3.29], [8.01, 9.21, 10.5], [1.34, 13.0, 6.11], [9.9, 9.72, 7.91], [10.6, 1.17, 10.33], [6.68, 5.55, 11.2], [13.26, 5.24, 3.52], [2.83, 12.23, 4.5], [8.21, 1.29, 1.96], [7.38, 10.21, 14.27]]}}, "density": {"method": "The volume that VASP's r²SCAN+rVV10 gave after the learned potential's quench.", "known_error": "It was about 4% under the measured density in 32 chalcogenide glasses and films.", "g_per_cm3": 4.01}, "thermal_conductivity": {"method": "Calculated by the harmonic theory of Allen and Feldman, in r²SCAN+rVV10 without spin, by our plane-wave PAW DFT code. That relaxed the cell's atoms again at its volume, to 0.003 eV/Å, and found its force constants by perturbation theory, at 300 eV and Γ. They were interpolated to 4×4×4 wavevectors, with the long-ranged forces of the Born charges. A mode's diffusivity sums its couplings to the others by the heat flux, and we gave that sum's delta function a Gaussian's standard deviation of 0.43 meV, which is four spacings of the lower half of the modes. The modes have Bose–Einstein statistics, and the structure is frozen at every temperature. Anharmonicity, the long free paths of sound waves, any electrons' heat and a film's interfaces are left out.", "known_error": "It usually reads low, and it failed its check on changes. For about 35 chalcogenide glasses and films at room temperature, it gave a median of about 0.75 of the measured value, and 0.6 to 1.15 for eight in ten. Most bulk selenides read about 0.7, as did Ge₂Sb₂Te₅, the best-measured film, while one laboratory's films and two Te-rich glasses mostly read high. It followed the changes among bulk Ge–Ga–Se glasses, but among like tellurides it did worse than assuming none. Other temperatures are unchecked, and many such glasses soften or crystallise below 600 K.", "at_300_k_w_per_m_k": 0.149, "along_x_y_and_z_at_300_k_w_per_m_k": [0.151, 0.112, 0.186], "by_temperature_w_per_m_k": {"100 K": 0.132, "150 K": 0.141, "200 K": 0.146, "250 K": 0.148, "300 K": 0.149, "400 K": 0.151, "500 K": 0.152, "600 K": 0.152}}, "dielectric_response": {"method": "Perturbation theory in r²SCAN+rVV10 by our DFT code, on one shifted k-point, with the ions' part from the harmonic modes at Γ. One soft mode can dominate that part in a cell.", "known_error": "These weren't checked against measurements, and defect levels in a quenched cell's gap can inflate them. In 99 chalcogenide cells the electronic constant was a median 6% above that of a method in VASP, and the static one 9%.", "electronic_dielectric_constant": 6.25, "static_dielectric_constant": 8.76, "mean_born_charges_e": {"Ge": 2.39, "S": -1.36, "Se": -0.86}}, "run_times": ["r²SCAN+rVV10 relaxation, perturbation theory with a field and Allen–Feldman sums in our DFT code (100 atoms): 1,003 s on 16 vCPUs (AMD EPYC)."]}